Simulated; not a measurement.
{"formula": "Cs2VOF4·H2O", "space_group": "C2/c", "property": "refractive index and optical absorption", "method": {"name": "r²SCAN+U by independent particles, moved to HSE06's gap, without excitons, local fields, phonons or spin–orbit coupling", "program": "dft", "known_error": "We have no test on magnets, and in our tests on 54 other crystals with direct gaps over 1.2 eV, it missed the refractive index measured below the gap by 3% on average."}, "notes": ["In a magnet one shift for all transitions is crude, and those within an ion's own shell, which colour many such crystals, are missing.", "The onsets share the error of HSE06's gap. In our tests on seven magnetic oxides of Ti or V, HSE06's gap was 0.9 to 2.2 eV wider than the measured one.", "Coordinates of k are in the reciprocal axes of the conventional cell.", "The remaining notes are on the crystal's structure and ground state.", "In our tests on five chlorides and bromides, the gap in r²SCAN with a U was up to 1.5 eV too narrow. We have tested no fluoride, whose gap may be several eV too narrow.", "r²SCAN+U can choose the wrong magnetic order, or give one to a crystal that really has none.", "A U can give moments to a compound with one d electron that really has none, as it does the metal SrVO₃, and VO₂, whose ions really pair."], "caution": "The crystal's structure or ground state is in some doubt; see the notes after the results.", "structure": {"cell": {"a": 6.448, "b": 15.465, "c": 6.972, "beta": 92.77}, "sites": [["Cs", "4e", 0, 0.0499, 0.25], ["Cs", "4e", 0, 0.7527, 0.25], ["V", "4e", 0, 0.3695, 0.25], ["O", "4e", 0, 0.2646, 0.25], ["O", "4e", 0, 0.5157, 0.25], ["H", "8f", 0.0448, 0.4483, 0.8595], ["F", "8f", 0.1733, 0.3881, 0.0325], ["F", "8f", 0.2621, 0.1087, 0.5817]], "relaxed_in": "r²SCAN+U (U = 1 eV on V)", "starting_structure": "a calculated one from the Materials Project"}, "values": {"refractive_index_at_long_wavelengths": 1.57, "electronic_permittivity": 2.46, "refractive_index_at_589_nm": 1.58, "refractive_index_at_589_nm_by_polarisation": {"at 40° from a": 1.53, "at 43° from c": 1.55, "along b": 1.66}, "birefringence_at_long_wavelengths": 0.122, "birefringence_at_589_nm": 0.131, "abbe_number": 62, "onset_of_direct_absorption_at_1_per_μm_eV": 6.84, "onset_above_band_gap_eV": 2.65, "onset_of_direct_absorption_at_10_per_μm_eV": 6.89, "direct_absorption_at_589_nm_per_μm": 0, "efficiency_of_an_ideal_solar_cell_0.5_μm_thick_by_direct_absorption_percent": 0.0}, "ground_state": {"method": "r²SCAN+U", "program": "dft", "energy_above_hull_meV_per_atom": 1, "magnetic_order": "ferromagnetic", "kind_of_order_is_decided_in_this_method": false}, "notes_on_the_results": {"notes": ["Every transition is moved up by 1.82 eV, which makes the least direct gap 4.18 eV, as in HSE06. That is also its band gap.", "The transition across r²SCAN+U's least direct gap, at the zone-boundary point k = (0.5, 0.5, −0.5), is forbidden or nearly so: its Kane energy 2|p|²/m is under 0.01 eV. The first transition at that point whose mean Kane energy is 1 eV or more lies 2.78 eV higher.", "Direct absorption that is under 1 per μm, but can still matter in a thick piece, begins at the least direct gap of 4.18 eV.", "Some polarisation reaches 1 per μm at 6.82 eV, and at 7.41 eV all of them do, a spread of 0.60 eV. The first polarisation lies along b and the last at 33° from a, 90° apart.", "Up to 11 eV, the mean ε₂, smoothed by 0.1 eV, has 5 peaks, of which the lowest in energy and the most prominent are 2.0 at 7.0 eV, 1.8 at 7.9 eV, 1.9 at 9.5 eV and 2.4 at 10.1 eV.", "The remaining notes are on the crystal's structure and ground state.", "The magnetic order is undecided, since the lowest states are too close to rank with confidence.", "The gap depends on the order: in r²SCAN+U and on the same k-points, another state, with opposed spins and no net moment, has a gap that is 0.07 eV wider."]}, "run_times": {"this_property": ["HSE06 single point with band energies (22 atoms, 36 k-points, bands at 3 k-points, spin-polarised): 33 s on 16 vCPUs (AMD EPYC).", "r²SCAN+U single point with independent-particle optics (22 atoms, 108 k-points, 156 bands, k·p interpolation between the k-points, spin-polarised): 83 s on 16 vCPUs (Intel Xeon).", "r²SCAN+U single point with independent-particle optics (22 atoms, 108 k-points, 1 k-point for the optics, 43 empty bands, spin-polarised): 70 s on 16 vCPUs (Intel Xeon).", "Together these used 50 vCPU-minutes."]}}